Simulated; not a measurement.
{"formula": "TlGeClF6", "space_group": "P1", "property": "spin–orbit splittings at the band edges", "method": {"name": "r²SCAN with spin–orbit coupling", "program": "dft", "known_error": "In our tests on 11 semiconductors with no atom heavier than tellurium, r²SCAN's split-off energies were typically 5% under the measured ones (in Carrier and Wei, arXiv:cond-mat/0403409), while its gaps are usually too narrow, and its spin splittings have had only one test against measurement (Sakano et al., arXiv:1205.3005)."}, "notes": ["The bands, and so the gap, were made self-consistent with spin–orbit coupling, with no atom moved.", "Coordinates of k are in the reciprocal axes of the conventional cell.", "The remaining notes are on the crystal's structure and ground state.", "The gap of a halide in r²SCAN is typically 25 to 35% too narrow, by our tests."], "structure": {"cell": {"a": 4.621, "b": 5.337, "c": 5.489, "alpha": 96.98, "beta": 91.41, "gamma": 100.44}, "sites": [["Tl", "1a", 0, 0, 0], ["Ge", "1a", 0.9408, 0.4378, 0.6412], ["Cl", "1a", 0.4743, 0.9301, 0.1848], ["F", "1a", 0.072, 0.3007, 0.3584], ["F", "1a", 0.1564, 0.7558, 0.6438], ["F", "1a", 0.2339, 0.3364, 0.8161], ["F", "1a", 0.6446, 0.5166, 0.491], ["F", "1a", 0.737, 0.1202, 0.6999], ["F", "1a", 0.8311, 0.5661, 0.9473]], "relaxed_in": "r²SCAN", "starting_structure": "a calculated one from the Alexandria database"}, "values": {"r²SCAN_gap_without_the_coupling_eV": 1.79, "r²SCAN_gap_with_the_coupling_eV": 1.8, "valence_top_at": "near k = (0.39, −0.44, 0.17)", "conduction_bottom_at": "Γ", "valence_spin_splitting_meV": 7, "conduction_spin_splitting_meV": 0, "conduction_spin_splitting_coefficient_α_eV_Å": 0.09}, "ground_state": {"method": "r²SCAN", "program": "dft", "energy_above_hull_meV_per_atom": 33, "magnetic_order": "none"}, "notes_on_the_results": {"notes": ["Without the coupling, neither edge is a threefold level that lies clear of the other bands, so no split-off energy is given.", "Spins at the valence edge: the band's two branches lie 7.0 meV apart. The edge is a valley away from the k-points at which time reversal makes them meet, so it has no linear coefficient.", "Spins at the conduction edge: the band's two branches lie within 1 meV of each other. Near Γ they part by 2αk, with a linear coefficient α of 0.09 eV Å roughly along [3 0 1] and next to nothing across it. The spins keep mostly to one axis, roughly along [1 3 0]. Their component along it makes up 97% of their squared length, with each direction of k weighted by its splitting squared. Rashba's pattern makes up 61% of the spins' squared length, with the same weights."]}, "run_times": {"this_property": ["r²SCAN+SOC single point with band energies (9 atoms, 80 k-points, with a search for the band edges over many further k-points): 20 s on 16 vCPUs (Intel Xeon)."]}}